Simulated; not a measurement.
{"formula": "Cu2SiSeS2", "space_group": "Imm2", "property": "point defect", "of": {"defect": "Al on Si's site"}, "method": {"name": "r²SCAN supercell at one k-point, searched from several starting structures in PBEsol, corrected for its size, and set against HSE06's band edges", "program": "VASP 6.6.1, with our DFT code for the band edges and the permittivity, and pydefect 0.10.1 for the correction", "known_error": "Twenty-four acceptors' levels were 0.26 eV from measured ones on average, and mostly too deep; formation energies were 0.5 eV off for Schottky and Frenkel pairs, nearly all in halides, and a like calculation of neutral oxygen vacancies was 0.8 eV off."}, "notes": ["Charges from +1 to −1 were calculated, in a supercell of 54 atoms whose images lie 11.1 Å apart. There, at one mean-value k-point, away from Γ, VASP relaxed six defect structures with PBEsol, and then, with r²SCAN, the best at each charge that the defect held. A relaxation stops, often at its first step in the second functional, once it is predicted to gain under 4 meV more in the first or 8 meV in the second, and that gain is counted. One that runs out of steps may have up to 50 meV left. The size correction (after Kumagai and Oba) uses a static permittivity of 9.8 to 12.5 by axis.", "Only the nearest neighbours are listed, so longer bonds may be left out.", "The remaining notes are on the crystal's structure and ground state.", "r²SCAN puts Cu's and Ag's filled d levels too high, so such a compound's gap is typically 0.6 to 1.1 eV too narrow, and can close."], "caution": "Some of these results are doubtful; see the notes after them.", "structure": {"cell": {"a": 3.745, "b": 11.056, "c": 5.371}, "sites": [["Cu", "4d", 0, 0.3252, 0], ["Si", "2a", 0, 0, 0.0602], ["Se", "2b", 0, 0.5, 0.2856], ["S", "4d", 0, 0.1631, 0.2632]], "relaxed_in": "r²SCAN", "starting_structure": "a calculated one, made by putting other elements into a structure from the Materials Project or the Crystallography Open Database and relaxing it with the learned potential PET-OMat"}, "values": {"host_band_gap_eV": 1.26, "stable_charges": [0, -1], "transition_levels": [{"charges": "0/-1", "above_valence_band_eV": 0.06, "below_conduction_band_eV": 1.21, "kind": "shallow acceptor"}], "formation_energy_with_fermi_level_at_valence_band_top_eV": {"0": 0.85, "-1": 0.91}, "formation_energy_with_fermi_level_in_mid_gap_eV": 0.28, "growth_for_these_energies": {"favours_the_defect": "most", "chemical_potentials_from_elements_at_0_K_eV": {"Al": -1.88, "Si": -0.33}, "in_equilibrium_with": ["solid Cu₅Si₂S₇ (structure by analogy)", "solid Cu₃SiSe₄ from OQMD", "solid CuAlS₂ from the Materials Project"]}}, "ground_state": {"method": "r²SCAN", "program": "our DFT code", "energy_above_hull_meV_per_atom": 5, "magnetic_order": "none"}, "notes_on_the_results": {"notes": ["Aligned by the mean electrostatic potential, HSE06's valence-band top lies 0.69 eV below r²SCAN's, and its conduction-band bottom 0.07 eV above r²SCAN's, whose gap is 0.50 eV with the supercell's settings. Unless it is said below, a deep level stays put while those edges move, so its depth changes by that edge's shift.", "The level (0/−1) is shallow: no deeper state of its hole was found by a search that began in PBEsol, and a hydrogen-like model with a calculated band mass of 0.49 free-electron masses binds it by roughly 0.058 eV.", "At a charge of −1, it has 2 S at 2.18 Å and 2 Se at 2.45 Å, where Si had 2 S at 2.11 Å and 2 Se at 2.38 Å.", "These energies put the crystal 5 meV per atom above its competing phases of other formulas, which is within the functional's error, so it is taken as level with them, which narrows the chemical potentials' range or fixes them.", "With the Fermi level less than 0.36 eV below the conduction-band bottom its energy is below zero, so it would form until it had pushed the Fermi level back.", "Another form of this crystal is 5 meV per atom lower, so this one may be unstable to a distortion that this supercell can't hold."]}, "run_times": {"this_property": ["Our DFT code, r²SCAN single point (6 atoms, 72 k-points): 6 s on 4 vCPUs (Intel Xeon 6975P-C).", "Our DFT code, HSE06 single point with band energies (6 atoms, 135 k-points, bands at 1 k-point): 36 s on 16 vCPUs (AMD EPYC).", "Our DFT code, r²SCAN single point with band energies (6 atoms, 243 k-points, bands at 4 k-points): 10 s on 4 vCPUs (AMD EPYC).", "Our DFT code, r²SCAN DFPT Γ-point phonons, permittivity and Born charges with their ground state (6 atoms, 320 k-points, further k-points of its own for the field's response): 2.4 min on 4 vCPUs (Intel Xeon 6975P-C).", "pydefect, finite-size charge corrections, 5 runs: 2 to 3 s each on 4 vCPUs (AMD EPYC), summing to 12 s.", "Its runs, timed or not, include those on the perfect crystal, and any on an element, but not those behind its hull of competing phases."]}}